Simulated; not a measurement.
{"formula": "KAgZn2Cl6", "space_group": "C2/c", "property": "Bader charges", "method": {"name": "r²SCAN+rVV10, with Bader's analysis of the density", "program": "our DFT code", "known_error": "In our tests on over 100 crystals, our DFT code's and VASP's mean charges of an element differed by 0.01 e in the median, and by about 0.3 e at most, in perchlorates, where our DFT code's match a calculation with all the electrons."}, "notes": ["Sites are numbered by element in the order of the structure's list, and are given only where an element's atoms differ by 0.05 e or more.", "A Bader charge is not an oxidation state: in a salt it's usually smaller, and in an alloy it also counts how the atoms share the space.", "Our own script averages the atoms' charges, and gives any maximum of the density on a bond between two like atoms of a non-metal or metalloid to those atoms.", "The remaining notes are on the crystal's structure and ground state.", "r²SCAN+rVV10 puts Cu's and Ag's filled d levels too high, so such a compound's gap is typically 1 to 2 eV too narrow, and can close."], "structure": {"cell": {"a": 12.746, "b": 13.045, "c": 6.438, "beta": 99.47}, "sites": [["K", "4e", 0, 0.102, 0.25], ["Ag", "4e", 0, 0.7155, 0.25], ["Zn", "8f", 0.1957, 0.4195, 0.2646], ["Cl", "8f", 0.1205, 0.2803, 0.1019], ["Cl", "8f", 0.1277, 0.0951, 0.6927], ["Cl", "8f", 0.1392, 0.4317, 0.5885]], "relaxed_in": "r²SCAN+rVV10", "starting_structure": "a calculated one from the Alexandria database"}, "values": {"mean_charges_e": {"K": 0.86, "Ag": 0.63, "Zn": 1.18, "Cl": -0.64}, "charges_of_unlike_sites_e": {"Cl1": -0.63, "Cl2": -0.68, "Cl3": -0.62}, "mean_basin_volumes_Å3": {"K": 20.7, "Ag": 21.4, "Zn": 12.7, "Cl": 32.2}}, "ground_state": {"method": "r²SCAN+rVV10", "program": "our DFT code", "energy_above_hull_meV_per_atom": 34, "magnetic_order": "none"}, "run_times": {"this_property": ["Our DFT code, r²SCAN+rVV10 single point with Bader charges (20 atoms, 75 k-points): 13 s on 16 vCPUs (Intel Xeon)."]}}